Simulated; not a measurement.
{"material": "amorphous SiO₂/largely crystalline HfO₂ with an oxide layer of 50% Gd and 50% Sm", "family": "dipole layers between amorphous silica and largely crystalline hafnia", "design": {"dopant": "Sm", "codopant": "Gd", "share": 50}, "added_cations_1e14_per_cm2": {"Gd": 3.63, "Sm": 3.63}, "method": "Learned potentials made this structure. NEP89 quenched the two films, and PET-MAD relaxed them, and then, with every mass set to 25 u, melted the middle of the stack at 5000 K, held it at 3200 K for 4.5 ps, cooled it to 1400 K in 9 ps and then to 100 K, and relaxed it. r²SCAN in VASP at 420 eV (PAW, Γ point, dipole correction) then relaxed it for up to 12 steps, towards 0.12 eV/Å. Atoms tagged 0 stayed where the potentials put them, and those tagged 2 moved as one body. A threshold shift is the vacuum step of a blank, which is the same stack with a layer of HfO₂, less this stack's. The learned potential is poor for open 4f shells, so it melted Y in place of Gd, and only the DFT relaxation tells the two apart. There Gd is trivalent, with its 4f electrons held in the core, so their levels are left out of the gap. The learned potential is poor for open 4f shells, so it melted Y in place of Sm, and only the DFT relaxation tells the two apart. There Sm is trivalent, with its 4f electrons held in the core, so their levels are left out of the gap. Our DFT code has no PAW file of Eu, Gd or Yb with 4f in the core, so VASP calculated these cells. The undoped ones are our DFT code's.", "check_against_measurements": "This method missed its check: for six elements, differences between mean shifts were 0.32 V off, where 0.25 was allowed and predicting no change gives 0.44. That supports a large change's direction, and not its size. The other quantities are unchecked. Measured with Gd alone, in other stacks: about −0.35 V from a cap of unknown dose, though +0.11 V without the gate's silicon overlayer (Caraveo-Frescas et al., Applied Physics Letters, 2012). No measured shift was compared for Sm.", "limits": "There is no silicon channel, gate metal or fixed charge, and the layer was put at the interface by hand. The potentials have no explicit long-range electrostatics. PET-MAD's energies favour large dipoles more than r²SCAN's do, so it probably exaggerates differences between layers. The slab's free faces can set its gap. The melt's height is fixed by an assumed volume for each oxide, which the added thickness mostly repeats.", "note": "This is one small glass. Its step scatters from glass to glass by 0.6 to 1.2 V, depending on the layer, so only the mean of many is a prediction. A state's shares are of its weight inside VASP's PAW spheres, and another division would give other shares.", "caution": "Some of these results are doubtful; see the notes after them.", "zero_of_the_shifts": "The blank only adds HfO₂ to HfO₂, which should shift nothing, yet its vacuum step lies 0.26 ± 0.05 V from that of the stack with no layer, for an unknown cause. So the zero of these shifts is unsure by about that much, and those from the blank were mostly more negative than the measured ones.", "threshold_shift_of_all_cells_V": {"mean": -0.564, "standard_error": 0.083, "cells": 127, "mean_from_the_stack_with_no_layer": -0.296}, "r2SCAN": {"vacuum_step_hafnia_less_silica_eV": -1.806, "slab_gap_eV": 4.07, "highest_filled_state_shares": {"O": 0.93, "Si": 0.0, "Hf": 0.0, "Gd": 0.04, "Sm": 0.03}, "lowest_empty_state_shares": {"O": 0.14, "Si": 0.0, "Hf": 0.86, "Gd": 0.0, "Sm": 0.0}, "threshold_shift_V": 1.039, "largest_force_left_eV_per_angstrom": 0.822, "dopants": {"Gd": {"effective_coordination_number": 5.23, "oxygen_bond_angstrom": 2.329, "share_of_its_oxygens_on_Si": 0.56, "share_of_its_oxygens_on_Hf": 0.39}, "Sm": {"effective_coordination_number": 5.81, "oxygen_bond_angstrom": 2.354, "share_of_its_oxygens_on_Si": 0.41, "share_of_its_oxygens_on_Hf": 0.59}}, "Si_O_Si_bridges": 42, "oxygens_on_one_Si": 13, "O_O_bonds": 0}, "structure_from_the_learned_potentials": {"cell_angstrom": [10.5, 10.5, 29.0], "elements": "O Si Si O O Si Si O O Si O O O O O O Si Si O O O O O Si O O O O O Si O O Si Si Si O O O O O Si O Si O O Si O Si O O O O O O Si Si Si O Si O Si O O O O O Si Si Si O O O O O Hf O O O O O Hf O Hf O Hf O O O O Hf O O O O O Hf O Hf Hf O Hf O O Hf Hf O O O O Hf O O Hf O O Hf Hf O Hf Hf O Hf Hf O O O Hf O O O O Hf O Hf O O Hf Hf O O O O O O O O O Gd O O Gd Sm O O O Gd Sm O O Sm Sm O O Gd", "tags": "10001001011011011111001100001111101001110010110010011001110010110010011122221221212122121122222112222121121211221221121211111121211221122211111111111111111111111111", "positions_angstrom": [[1.937, 2.267, 10.935], [0.858, 0.258, 6.468], [0.683, 7.931, 6.12], [0.767, 7.976, 7.751], [7.224, 1.563, 13.028], [5.648, 7.048, 6.375], [1.409, 3.101, 6.534], [10.249, 2.457, 13.613], [6.904, 7.275, 5.323], [3.436, 1.603, 11.333], [0.556, 0.256, 12.055], [8.52, 2.298, 7.996], [6.384, 8.667, 16.445], [5.974, 10.309, 11.633], [2.857, 6.079, 7.84], [4.427, 8.393, 10.668], [0.961, 6.917, 11.918], [7.314, 0.716, 11.655], [0.502, 5.254, 8.92], [2.132, 9.062, 9.836], [10.346, 3.455, 6.275], [1.143, 9.414, 5.586], [3.281, 10.489, 11.778], [10.033, 9.637, 11.389], [4.306, 6.373, 5.719], [8.108, 4.556, 6.774], [7.948, 8.412, 7.407], [8.141, 2.042, 5.523], [5.445, 5.532, 12.76], [7.986, 2.865, 9.427], [4.908, 0.232, 15.687], [1.158, 6.136, 13.369], [6.07, 6.959, 13.192], [8.178, 8.204, 5.787], [5.944, 8.853, 10.884], [1.36, 10.481, 7.991], [1.685, 6.778, 5.593], [3.889, 1.872, 9.727], [6.576, 9.2, 9.435], [10.153, 5.777, 11.385], [8.206, 0.493, 6.076], [6.148, 6.028, 7.523], [6.278, 10.276, 16.416], [6.993, 0.261, 7.171], [1.912, 6.605, 10.548], [3.004, 8.958, 11.148], [1.627, 2.932, 8.12], [8.802, 3.104, 6.6], [10.116, 9.524, 9.761], [5.395, 8.51, 7.104], [6.852, 3.969, 9.026], [10.376, 8.183, 11.969], [4.818, 7.829, 13.906], [9.749, 0.4, 6.591], [2.838, 5.842, 6.246], [2.542, 2.843, 9.492], [9.708, 5.216, 9.922], [9.196, 3.67, 10.169], [6.639, 9.308, 7.84], [1.596, 1.596, 5.9], [0.464, 0.979, 13.502], [2.412, 4.269, 5.961], [6.633, 7.766, 11.848], [7.421, 1.707, 10.382], [9.667, 7.594, 5.597], [8.064, 9.692, 5.082], [2.06, 5.649, 9.235], [0.899, 9.18, 8.842], [7.376, 5.182, 8.092], [8.489, 5.93, 9.057], [8.547, 10.179, 11.699], [2.945, 4.387, 9.728], [4.495, 6.576, 22.107], [4.165, 8.325, 23.918], [3.017, 10.076, 23.492], [6.974, 4.826, 23.872], [10.412, 1.395, 16.58], [9.418, 8.329, 23.915], [7.017, 10.079, 21.912], [0.708, 6.593, 18.268], [0.353, 1.326, 22.386], [9.841, 0.08, 14.294], [5.61, 4.825, 22.393], [8.298, 8.344, 20.056], [3.02, 3.075, 23.49], [1.722, 4.831, 23.868], [1.295, 4.141, 15.37], [7.023, 6.57, 21.91], [5.752, 1.312, 20.251], [7.258, 10.113, 19.793], [4.493, 3.076, 22.099], [4.491, 10.079, 22.107], [9.744, 6.579, 22.102], [1.72, 1.326, 23.858], [9.417, 4.831, 23.918], [2.105, 9.918, 19.696], [3.21, 2.591, 17.435], [8.273, 6.576, 23.495], [5.608, 1.328, 22.397], [9.415, 1.322, 23.914], [8.271, 3.077, 23.5], [9.493, 8.182, 16.665], [1.767, 3.08, 21.906], [1.945, 3.151, 19.779], [7.018, 3.008, 19.761], [7.023, 3.076, 21.914], [3.098, 4.794, 19.396], [9.743, 3.08, 22.11], [0.549, 1.381, 20.13], [1.609, 2.472, 16.194], [9.737, 10.076, 22.097], [6.976, 8.326, 23.864], [9.994, 4.938, 18.018], [1.767, 10.073, 21.905], [1.772, 6.576, 21.906], [9.742, 1.476, 18.611], [6.977, 6.702, 19.775], [4.162, 1.33, 23.918], [4.485, 1.343, 18.512], [3.019, 6.575, 23.493], [3.454, 10.143, 18.175], [8.448, 1.728, 14.582], [1.953, 6.466, 19.805], [8.64, 6.324, 18.646], [3.069, 1.434, 19.949], [8.262, 1.383, 20.075], [0.358, 4.83, 22.391], [3.097, 8.09, 19.652], [1.724, 8.328, 23.862], [0.586, 4.769, 20.257], [0.637, 8.303, 20.302], [8.271, 10.075, 23.494], [6.974, 1.33, 23.873], [9.809, 8.284, 18.688], [5.807, 8.374, 20.087], [4.164, 4.822, 23.913], [0.357, 8.33, 22.387], [5.606, 8.327, 22.394], [6.042, 6.408, 17.979], [5.761, 2.972, 18.209], [6.236, 4.84, 20.284], [8.818, 10.158, 18.437], [0.801, 9.766, 18.191], [6.086, 0.028, 18.071], [3.486, 6.599, 16.906], [2.325, 8.647, 15.239], [9.411, 5.283, 16.195], [0.482, 9.582, 15.957], [1.806, 0.998, 14.491], [4.458, 4.538, 15.265], [3.676, 9.818, 14.108], [10.042, 4.712, 14.137], [0.769, 3.225, 18.089], [7.88, 3.594, 14.573], [7.313, 6.734, 14.214], [3.095, 6.482, 14.733], [5.636, 3.657, 13.663], [4.261, 2.285, 12.516], [7.512, 0.682, 15.956], [4.489, 4.71, 17.413], [4.542, 8.191, 17.89], [8.704, 3.362, 18.606], [2.357, 8.155, 12.383], [7.734, 6.905, 16.28]]}, "structure_after_r2SCAN": {"cell_angstrom": [10.5, 10.5, 29.0], "elements": "O Si Si O O Si Si O O Si O O O O O O Si Si O O O O O Si O O O O O Si O O Si Si Si O O O O O Si O Si O O Si O Si O O O O O O Si Si Si O Si O Si O O O O O Si Si Si O O O O O Hf O O O O O Hf O Hf O Hf O O O O Hf O O O O O Hf O Hf Hf O Hf O O Hf Hf O O O O Hf O O Hf O O Hf Hf O Hf Hf O Hf Hf O O O Hf O O O O Hf O Hf O O Hf Hf O O O O O O O O O Gd O O Gd Sm O O O Gd Sm O O Sm Sm O O Gd", "tags": "10001001011011011111001100001111101001110010110010011001110010110010011122221221212122121122222112222121121211221221121211111121211221122211111111111111111111111111", "positions_angstrom": [[2.009, 2.292, 10.95], [0.858, 0.258, 6.468], [0.683, 7.931, 6.12], [0.767, 7.976, 7.751], [7.234, 1.39, 13.106], [5.648, 7.048, 6.375], [1.409, 3.101, 6.534], [10.224, 2.576, 13.141], [6.904, 7.275, 5.323], [3.474, 1.522, 11.217], [0.601, 0.3, 11.751], [8.52, 2.298, 7.996], [6.183, 9.367, 15.295], [6.016, 10.093, 11.757], [2.857, 6.079, 7.84], [4.456, 8.311, 10.607], [0.996, 7.02, 11.827], [7.296, 0.651, 11.684], [0.5, 5.218, 8.905], [2.164, 9.04, 9.765], [10.346, 3.455, 6.275], [1.143, 9.414, 5.586], [3.335, 10.418, 11.635], [10.019, 9.653, 11.296], [4.306, 6.373, 5.719], [8.108, 4.556, 6.774], [7.948, 8.412, 7.407], [8.141, 2.042, 5.523], [5.867, 5.156, 12.354], [7.955, 2.84, 9.439], [4.963, 1.13, 15.322], [1.168, 6.297, 13.27], [6.302, 6.662, 12.753], [8.178, 8.204, 5.787], [5.984, 8.742, 10.785], [1.36, 10.481, 7.991], [1.685, 6.778, 5.593], [3.87, 1.836, 9.617], [6.554, 9.342, 9.418], [10.153, 5.806, 11.335], [8.206, 0.493, 6.076], [6.148, 6.028, 7.523], [6.243, 10.866, 15.991], [6.993, 0.261, 7.171], [1.899, 6.642, 10.466], [3.039, 8.901, 11.056], [1.627, 2.932, 8.12], [8.802, 3.104, 6.6], [10.067, 9.449, 9.683], [5.395, 8.51, 7.104], [6.852, 3.969, 9.026], [10.378, 8.23, 11.931], [5.054, 7.538, 13.438], [9.749, 0.4, 6.591], [2.838, 5.842, 6.246], [2.553, 2.856, 9.468], [9.694, 5.209, 9.887], [9.168, 3.669, 10.176], [6.639, 9.308, 7.84], [1.596, 1.596, 5.9], [0.523, 1.151, 13.144], [2.412, 4.269, 5.961], [6.794, 7.512, 11.398], [7.372, 1.692, 10.431], [9.667, 7.594, 5.597], [8.064, 9.692, 5.082], [2.052, 5.64, 9.203], [0.899, 9.18, 8.842], [7.376, 5.182, 8.092], [8.491, 5.937, 9.036], [8.535, 10.141, 11.616], [2.943, 4.395, 9.734], [4.336, 6.922, 21.496], [4.005, 8.672, 23.307], [2.857, 10.422, 22.881], [6.814, 5.172, 23.261], [10.195, 1.865, 16.013], [9.258, 8.675, 23.304], [6.857, 10.426, 21.302], [0.552, 6.984, 17.733], [0.193, 1.673, 21.775], [9.968, 0.175, 13.981], [5.45, 5.172, 21.783], [8.166, 8.666, 19.514], [2.86, 3.422, 22.879], [1.562, 5.178, 23.257], [1.289, 4.318, 14.874], [6.863, 6.916, 21.3], [5.613, 1.616, 19.679], [7.105, 10.398, 19.258], [4.333, 3.422, 21.488], [4.331, 10.425, 21.497], [9.584, 6.926, 21.492], [1.561, 1.673, 23.247], [9.258, 5.178, 23.308], [1.899, 10.352, 19.151], [3.033, 3.057, 17.234], [8.113, 6.923, 22.884], [5.448, 1.675, 21.786], [9.256, 1.668, 23.303], [8.111, 3.424, 22.89], [9.502, 8.58, 16.093], [1.608, 3.426, 21.295], [1.845, 3.468, 19.172], [6.91, 3.304, 19.182], [6.863, 3.423, 21.303], [2.983, 5.143, 19.1], [9.584, 3.427, 21.499], [0.406, 1.671, 19.519], [1.55, 2.763, 15.801], [9.577, 10.423, 21.486], [6.816, 8.672, 23.253], [9.866, 5.286, 17.549], [1.608, 10.42, 21.294], [1.612, 6.922, 21.295], [9.553, 1.779, 18.027], [6.839, 7.114, 19.182], [4.002, 1.677, 23.307], [4.338, 1.652, 17.994], [2.86, 6.922, 22.882], [3.12, 10.663, 17.47], [8.686, 1.853, 14.484], [1.861, 6.839, 19.192], [8.485, 6.706, 18.059], [2.958, 1.725, 19.477], [8.112, 1.691, 19.486], [0.198, 5.177, 21.78], [2.912, 8.547, 19.025], [1.564, 8.675, 23.252], [0.437, 5.146, 19.65], [0.491, 8.693, 19.72], [8.111, 10.422, 22.883], [6.814, 1.677, 23.262], [9.687, 8.637, 18.132], [5.665, 8.726, 19.619], [4.004, 5.168, 23.302], [0.197, 8.676, 21.776], [5.446, 8.674, 21.783], [5.976, 7.075, 17.308], [5.723, 3.129, 17.61], [6.071, 5.193, 19.518], [8.651, 10.442, 17.928], [0.594, 10.181, 17.627], [5.84, 0.11, 17.587], [3.119, 6.725, 16.732], [3.037, 8.962, 15.066], [9.34, 5.673, 15.746], [0.854, 9.682, 15.443], [1.801, 1.215, 14.216], [4.45, 4.84, 15.046], [4.52, 9.942, 13.751], [9.808, 4.951, 13.638], [0.605, 3.546, 17.567], [7.945, 3.628, 14.327], [7.671, 6.609, 13.689], [3.115, 6.53, 14.445], [5.651, 3.436, 13.71], [4.378, 2.013, 12.43], [7.586, 1.216, 15.978], [4.539, 5.102, 17.268], [4.214, 8.639, 17.115], [8.575, 3.718, 18.105], [2.366, 8.144, 12.295], [7.692, 7.409, 15.677]]}, "notes_on_the_results": {"known_limit": "Where our DFT code holds a lanthanide's 4f shell in the core, it uses pslibrary's PAW files with an added f projector. That projector was set by agreement with VASP, so a repeat in VASP isn't wholly independent. "}, "run_times": ["melt and quench of 2 cells with the learned potential PET-MAD, 64 runs (164 atoms): 3,923 to 6,856 s each on 4 vCPUs (AMD EPYC).", "r²SCAN relaxation in VASP, 127 runs (164 atoms): 1,276 to 7,498 s each on 16 vCPUs (AMD EPYC, Intel Xeon).", "HSE06 single point in VASP, 4 runs (164 atoms): 1,474 to 2,266 s each on 16 vCPUs (AMD EPYC)."]}